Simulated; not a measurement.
{"subject": "Diffusion of S along the coincidence interface of Rh(111) with N-terminated wurtzite AlN(000-1)", "series": ["Solutes and the host's own atoms diffusing along the coincidence interface of Rh(111) with N-terminated wurtzite AlN(000-1), in which the moving element changes", "Diffusion of S along interfaces of Rh (fcc), in which the liner or cap changes"], "method": "Plane-wave PAW r²SCAN, at a cutoff of 510 eV, with no spin–orbit coupling, zero-point energy, tunnelling or entropy. The periodic cell has 156 sites and one defect, 9.3 Å from its images. Its size is fixed, as are the atoms at its second interface, 15.3 Å away through the Rh and 10.3 Å on the other side. The perfect crystal's cell has 108 sites, and meshes that are about as dense. A learned potential proposed the defect's forms and the hops between them, some of several atoms at once, from 4.5 Å into the Rh, where heights are negative, to 1.0 Å beyond the interface. The guest wasn't tried on the sites of the AlN or inside that, where it may lie lower. An optimiser of ours then relaxed on r²SCAN's forces the forms that might be lowest, and the forms and saddles of the lowest routes, aiming at 0.03 eV/Å, on 6 k-points and with a Gaussian smearing of 0.25 eV. Those runs had no spin. It passed by those of the host's hops that the potential, corrected by the case's DFT results, put about 0.3 eV or more under their route's top. Hops in which atoms pass from site to site in a ring round the cell were left out. Each relaxed hop was traced from end to end, in steps that move no atom by more than about 1 Å, so a short one may have no points but its ends and its top. No frequencies were calculated. Each energy is a single point on 30 k-points, with a search for lower electronic states, extrapolated from a smearing of 0.15 eV. There the program solves a few k-points and interpolates to the rest, and the search's trials take a coarser mesh. The other methods are such single points on r²SCAN's deciding structures, on 30 k-points, scaled to their own volume of Rh: PBEsol (480 eV, lengths × 0.9943) and RPBE (480 eV, lengths × 1.0142). Lengths, charges and moments are r²SCAN's. A route is a chain of hops that carries S on without end, at least partly along the named direction, and its migration barrier is its highest point over that defect's lowest form. A guest and its vacancy or extra atom travel together, within about half the cell's width, so routes on which they part are left out. Each activation energy counts from the lowest state in its own cell, so where the interface binds the mover it can have a higher one than the crystal and still carry more. An activation energy adds the cost of forming that defect from the lowest state of S in the same cell, with the host's atoms taken from or given to the perfect crystal.", "known_errors": "In random cases without a gap, a second search, twice as hard and on another potential, changed the easiest direction's value by 0.03 eV on average (2% of the mean value), and by over 0.1 eV in 4 of 32, and the other direction's by 0.02 eV on average (1% of the mean value), and by over 0.1 eV in 3 of 32. In tests, mostly of metals' grain boundaries, a new search in a cell of about twice the area changed the easiest direction's value by 0.15 eV on average (8% of the mean value), and by over 0.1 eV in 7 of 12, and the other direction's by 0.13 eV on average (6% of the mean value), and by over 0.1 eV in 3 of 11. One ordered boundary or interface at 0 K isn't a real one, which is more disordered and has many routes.", "lab_check": "This sort missed its lab check, of activation energies along wires' interfaces. Differences between liners or caps were off by 0.39 eV, or 128% of their measured size. Real liners and caps are often amorphous, and ours are crystals.", "clean_interface": {"method": "r²SCAN", "surface_cells_of_wire_and_partner": [4, 3], "angle_between_their_shortest_lattice_vectors_deg": 30.0, "wire_strain_percent": 0, "partner_principal_strains_percent": [-0.1, -0.1], "wire_thickness_A": 15.3, "partner_thickness_A": 10.3, "wire_atoms_in_a_full_layer": 12, "wire_atoms_added_at_the_interface": 0, "wires_outer_layers": [{"atoms": 12, "spacing_from_the_partners_first_layer_A": 2.05}], "pairs_across_the_interface": {"Rh-Al": {"shortest_A": 2.76, "within_3.16_A": {"pairs_per_nm2": 12.0, "mean_A": 2.76}}, "Rh-N": {"shortest_A": 2.16, "within_2.56_A": {"pairs_per_nm2": 12.0, "mean_A": 2.16}}}, "work_of_separation_J_m2": 3.17, "work_of_parting_one_layer_within_the_wire_J_m2": 4.23, "found_by": "learned potentials' searches over translations and the number of the wire's atoms, with the lowest forms relaxed in r²SCAN. The orientation and termination were chosen, and the interface was kept sharp."}, "doubts": ["Some of these results are doubtful; see the notes after them."], "in_the_perfect_crystal": [{"defect": "S on a site", "searched": {"PET-MAD": {"starts": 5, "forms": 1}, "r²SCAN": {"forms": 1}}, "forms": [{"form": "A", "S": {"neighbours_A": {"Rh": [2.34, 2.34, 2.34, 2.34]}, "next_atom_beyond_those_A": 2.76, "Voronoi_volume_A3": 13.6, "from_the_nearest_Rh_site_A": 0.58, "Bader_charge_e": -0.33}, "over_the_lowest_form_eV": {"r²SCAN": 0.0}}], "lowest_form_over_the_lowest_state_of_S_here_eV": {"r²SCAN": 0.0, "PBEsol": 0.0, "RPBE": 0.0}}, {"defect": "S in place of Rh, with one Rh vacancy", "searched": {"PET-MAD": {"starts": 20, "forms": 13, "paths": 156}, "r²SCAN": {"forms": 2, "paths": 8, "further_tops_looked_at": 1}}, "forms": [{"form": "A", "S": {"neighbours_A": {"Rh": [2.31, 2.31, 2.32, 2.32]}, "next_atom_beyond_those_A": 2.85, "Voronoi_volume_A3": 15.9, "from_the_nearest_Rh_site_A": 0.9, "Bader_charge_e": -0.32}, "emptiest_Rh_site_before_it_was_emptied": {"neighbours_A": {"Rh": [2.69, 2.69, 2.69, 2.69, 2.69, 2.69, 2.69, 2.69, 2.69, 2.69, 2.69, 2.69]}, "next_atom_beyond_those_A": 3.8, "Voronoi_volume_A3": 13.7}, "nearest_atom_to_that_site_now_A": 1.79, "S_to_that_A": 1.79, "over_the_lowest_form_eV": {"r²SCAN": 0.0}}, {"form": "B", "S": {"neighbours_A": {"Rh": [2.29, 2.3, 2.43, 2.45]}, "next_atom_beyond_those_A": 2.74, "Voronoi_volume_A3": 14.9, "from_the_nearest_Rh_site_A": 0.53, "Bader_charge_e": -0.34}, "emptiest_Rh_site_before_it_was_emptied": {"neighbours_A": {"Rh": [2.69, 2.69, 2.69, 2.69, 2.69, 2.69, 2.69, 2.69, 2.69, 2.69, 2.69, 2.69]}, "next_atom_beyond_those_A": 3.8, "Voronoi_volume_A3": 13.7}, "nearest_atom_to_that_site_now_A": 2.56, "S_to_that_A": 2.56, "over_the_lowest_form_eV": {"r²SCAN": 0.26}}], "lowest_form_over_the_lowest_state_of_S_here_eV": {"r²SCAN": 1.12, "PBEsol": 1.4, "RPBE": 1.12}, "main_hops": [{"hop": 1, "between_forms": ["B", "A"], "atoms_that_move_A": [["S", 1.69]], "S_at_the_top": {"neighbours_A": {"Rh": [2.27, 2.32, 2.45, 2.57, 2.66, 2.82, 2.86]}, "next_atom_beyond_those_A": 2.94, "Voronoi_volume_A3": 15.0, "Bader_charge_e": -0.35}, "top_over_its_two_ends_eV": {"r²SCAN": [0.0, 0.26]}, "top_over_the_lowest_form_eV": {"r²SCAN": 0.26}}, {"hop": 2, "between_forms": ["B", "A"], "atoms_that_move_A": [["Rh", 2.6]], "Rh_at_the_top": {"neighbours_A": {"S": [2.23], "Rh": [2.47, 2.56, 2.64, 2.64, 2.84]}, "next_atom_beyond_those_A": 3.09, "Voronoi_volume_A3": 17.2, "Bader_charge_e": 0.13}, "top_over_its_two_ends_eV": {"r²SCAN": [0.79, 1.05]}, "top_over_the_lowest_form_eV": {"r²SCAN": 1.05}}], "lowest_route_in_any_direction": {"hops_in_a_repeat": 6, "repeat_A": 2.69, "highest_hop": 2, "migration_barrier_eV": {"r²SCAN": 1.05, "PBEsol": 1.11, "RPBE": 0.96}}}, {"defect": "S as an interstitial, or on a site beside an interstitial Rh atom", "searched": {"PET-MAD": {"starts": 45, "forms": 3, "paths": 24}, "r²SCAN": {"forms": 2, "paths": 1}}, "forms": [{"form": "A", "S": {"neighbours_A": {"Rh": [2.13, 2.13, 2.13, 2.13, 2.13, 2.13]}, "next_atom_beyond_those_A": 3.34, "Voronoi_volume_A3": 9.7, "from_the_nearest_Rh_site_A": 1.9, "Bader_charge_e": -0.2}, "over_the_lowest_form_eV": {"r²SCAN": 0.0}}, {"form": "B", "S": {"neighbours_A": {"Rh": [2.04, 2.04, 2.04, 2.04]}, "next_atom_beyond_those_A": 3.17, "Voronoi_volume_A3": 11.7, "from_the_nearest_Rh_site_A": 1.64, "Bader_charge_e": -0.05}, "over_the_lowest_form_eV": {"r²SCAN": 1.39}}], "lowest_form_over_the_lowest_state_of_S_here_eV": {"r²SCAN": 0.86, "PBEsol": 1.03, "RPBE": 0.73}, "main_hops": [{"hop": 1, "between_forms": ["B", "A"], "atoms_that_move_A": [["S", 1.64]], "S_at_the_top": {"neighbours_A": {"Rh": [2.01, 2.01, 2.02, 2.27]}, "next_atom_beyond_those_A": 2.66, "Voronoi_volume_A3": 10.9, "Bader_charge_e": -0.14}, "top_over_its_two_ends_eV": {"r²SCAN": [0.48, 1.87]}, "top_over_the_lowest_form_eV": {"r²SCAN": 1.87}}], "lowest_route_in_any_direction": {"hops_in_a_repeat": 2, "repeat_A": 2.69, "highest_hop": 1, "migration_barrier_eV": {"r²SCAN": 1.87, "PBEsol": 1.97, "RPBE": 1.74}}}], "at_the_interface": [{"defect": "S on a site", "searched": {"PET-MAD": {"starts": 20, "forms": 4}, "r²SCAN": {"forms": 1}}, "forms": [{"form": "A", "S": {"height_A": -1.5, "neighbours_A": {"Rh": [2.35, 2.35, 2.36, 2.36, 2.36, 2.36]}, "next_atom_beyond_those_A": 2.94, "Voronoi_volume_A3": 12.9, "from_the_nearest_Rh_site_A": 0.4, "Bader_charge_e": -0.29}, "over_the_lowest_form_eV": {"r²SCAN": 0.0}}], "lowest_form_over_the_lowest_state_of_S_here_eV": {"r²SCAN": 0.0, "PBEsol": 0.0, "RPBE": 0.0}}, {"defect": "S in place of Rh, with one Rh vacancy", "searched": {"PET-MAD": {"starts": 96, "forms": 95, "paths": 751}, "r²SCAN": {"forms": 11, "paths": 10, "further_tops_looked_at": 54}}, "forms": [{"form": "A", "S": {"height_A": -1.48, "neighbours_A": {"Rh": [2.34, 2.34, 2.34, 2.37, 2.37, 2.37]}, "next_atom_beyond_those_A": 3.11, "Voronoi_volume_A3": 13.2, "from_the_nearest_Rh_site_A": 0.38, "Bader_charge_e": -0.26}, "emptiest_Rh_site_before_it_was_emptied": {"height_A": -1.1, "neighbours_A": {"Rh": [2.57, 2.57, 2.57, 2.61, 2.61, 2.61, 2.81, 2.81, 2.81], "N": [2.79, 2.79, 2.79], "Al": [3.21, 3.21, 3.21]}, "next_atom_beyond_those_A": 3.74, "Voronoi_volume_A3": 13.8}, "nearest_atom_to_that_site_now_A": 2.29, "S_to_that_A": 5.38, "over_the_lowest_form_eV": {"r²SCAN": 0.0}}, {"form": "B", "S": {"height_A": -1.41, "neighbours_A": {"Rh": [2.23, 2.23, 2.26, 2.34, 2.39]}, "next_atom_beyond_those_A": 2.86, "Voronoi_volume_A3": 13.8, "from_the_nearest_Rh_site_A": 0.87, "Bader_charge_e": -0.29}, "emptiest_Rh_site_before_it_was_emptied": {"height_A": -1.1, "neighbours_A": {"Rh": [2.57, 2.57, 2.57, 2.61, 2.61, 2.61, 2.81, 2.81, 2.81], "N": [2.79, 2.79, 2.79], "Al": [3.21, 3.21, 3.21]}, "next_atom_beyond_those_A": 3.74, "Voronoi_volume_A3": 13.8}, "nearest_atom_to_that_site_now_A": 2.07, "S_to_that_A": 2.07, "host_atoms_well_off_their_sites": 1, "over_the_lowest_form_eV": {"r²SCAN": 0.1}}, {"form": "C", "S": {"height_A": -1.5, "neighbours_A": {"Rh": [2.23, 2.27, 2.29, 2.41, 2.54, 2.6, 2.62]}, "next_atom_beyond_those_A": 2.96, "Voronoi_volume_A3": 12.7, "from_the_nearest_Rh_site_A": 0.68, "Bader_charge_e": -0.35}, "emptiest_Rh_site_before_it_was_emptied": {"height_A": -1.1, "neighbours_A": {"Rh": [2.57, 2.57, 2.57, 2.61, 2.61, 2.61, 2.81, 2.81, 2.81], "N": [2.79, 2.79, 2.79], "Al": [3.21, 3.21, 3.21]}, "next_atom_beyond_those_A": 3.74, "Voronoi_volume_A3": 13.8}, "nearest_atom_to_that_site_now_A": 2.33, "S_to_that_A": 4.58, "host_atoms_well_off_their_sites": 1, "over_the_lowest_form_eV": {"r²SCAN": 0.65}}, {"form": "D", "S": {"height_A": -1.54, "neighbours_A": {"Rh": [2.22, 2.29, 2.34, 2.38, 2.56, 2.64, 2.66]}, "next_atom_beyond_those_A": 2.86, "Voronoi_volume_A3": 13.5, "from_the_nearest_Rh_site_A": 0.6, "Bader_charge_e": -0.36}, "emptiest_Rh_site_before_it_was_emptied": {"height_A": -1.0, "neighbours_A": {"N": [2.16], "Rh": [2.57, 2.65, 2.68, 2.69, 2.69, 2.7, 2.7, 2.74, 2.81], "Al": [2.76]}, "next_atom_beyond_those_A": 3.19, "Voronoi_volume_A3": 13.4}, "nearest_atom_to_that_site_now_A": 1.79, "S_to_that_A": 2.89, "over_the_lowest_form_eV": {"r²SCAN": 1.15}}], "main_hops": [{"hop": 1, "between_forms": ["B", "C"], "atoms_that_move_A": [["S", 2.53], ["Rh", 1.51], ["Rh", 1.18]], "S_at_the_top": {"height_A": -1.28, "neighbours_A": {"Rh": [2.14, 2.14, 2.19, 2.25]}, "next_atom_beyond_those_A": 2.71, "Voronoi_volume_A3": 13.5, "Bader_charge_e": -0.2}, "top_over_its_two_ends_eV": {"r²SCAN": [1.3, 0.75]}, "top_over_the_lowest_form_eV": {"r²SCAN": 1.4}}, {"hop": 2, "between_forms": ["D", "B"], "atoms_that_move_A": [["Rh", 2.7], ["Rh", 2.32], ["Rh", 1.62]], "Rh_at_the_top": {"height_A": -1.22, "neighbours_A": {"Rh": [2.41, 2.44, 2.46, 2.49, 2.55, 2.96], "Al": [2.8], "N": [2.87, 2.92, 2.93]}, "next_atom_beyond_those_A": 3.17, "Voronoi_volume_A3": 14.9, "Bader_charge_e": 0.09}, "top_over_its_two_ends_eV": {"r²SCAN": [0.61, 1.65]}, "top_over_the_lowest_form_eV": {"r²SCAN": 1.75}}], "lowest_route_along_[-101]": {"hops_in_a_repeat": 7, "repeat_A": {"[-101]": 2.69, "[1-21]": 4.65}, "highest_hop": 2, "migration_barrier_eV": {"r²SCAN": 1.75, "PBEsol": 2.08, "RPBE": 1.63}}, "lowest_route_along_[1-21]": {"hops_in_a_repeat": 7, "repeat_A": {"[-101]": 2.69, "[1-21]": 4.65}, "highest_hop": 2, "migration_barrier_eV": {"r²SCAN": 1.75, "PBEsol": 2.08, "RPBE": 1.63}}}, {"defect": "S as an interstitial, or on a site beside an interstitial Rh atom", "not_calculated": "The learned potential put this defect's forms, and any routes that it found, over 1 eV above another's."}], "result": {"in the perfect crystal": {"carried_in_r²SCAN_by": "S in place of Rh, with one Rh vacancy", "activation_energy_eV": {"r²SCAN": 2.17, "PBEsol": 2.51, "RPBE": 2.08}}, "along [-101]": {"carried_in_r²SCAN_by": "S in place of Rh, with one Rh vacancy", "activation_energy_eV": {"r²SCAN": 1.92, "PBEsol": 2.35, "RPBE": 1.69}}, "along [1-21]": {"carried_in_r²SCAN_by": "S in place of Rh, with one Rh vacancy", "activation_energy_eV": {"r²SCAN": 1.92, "PBEsol": 2.35, "RPBE": 1.69}}, "segregation_energy_eV_negative_if_bound": {"r²SCAN": -1.76, "PBEsol": -1.64, "RPBE": -1.66}, "easiest_top_over_the_lowest_state_in_the_perfect_crystal_eV": {"r²SCAN": 0.15, "PBEsol": 0.72, "RPBE": 0.03}, "easiest_direction_less_the_perfect_crystal_eV": {"r²SCAN": -0.25, "PBEsol": -0.15, "RPBE": -0.39}, "agreement": "The methods agree on the sign. In r²SCAN, PBEsol and RPBE the activation energy is lower along the interface. They span 0.24 eV, or 62% of the largest.", "with_the_segregation_energy_counted": {"about": "That difference plus the segregation energy is the change in the activation energy of the flux of S, while it's dilute and in equilibrium with the perfect crystal. A strongly bound one soon fills its sites, and then gains less.", "easiest_direction_less_the_perfect_crystal_eV": {"r²SCAN": -2.02, "PBEsol": -1.79, "RPBE": -2.05}, "agreement": "The methods agree on the sign. In r²SCAN, PBEsol and RPBE that flux has a lower activation energy along the interface. They span 0.26 eV, or 13% of the largest."}, "log10_rates": {"about": "The common logarithm of (kT/h) exp(−E/kT), per second, with that activation energy as E. The prefactor is assumed, and entropies and correlation are left out, so it may be off by a few powers of ten.", "at_100_C": {"easiest direction": {"r²SCAN": -13.0, "PBEsol": -18.8, "RPBE": -9.9, "spread": 8.9}, "perfect crystal": {"r²SCAN": -16.4, "PBEsol": -21.0, "RPBE": -15.2, "spread": 5.8}}, "at_400_C": {"easiest direction": {"r²SCAN": -1.2, "PBEsol": -4.4, "RPBE": 0.5, "spread": 4.9}, "perfect crystal": {"r²SCAN": -3.1, "PBEsol": -5.6, "RPBE": -2.4, "spread": 3.2}}}}, "structures": {"of": "S in place of Rh, with one Rh vacancy, at the interface, relaxed in r²SCAN", "cell_A": [[8.0621, 4.6546, 0.0], [-8.0621, 4.6546, 0.0], [0.0, 0.0, 25.6194]], "interface_at_z_A": 12.81, "symbols": "N N N Al Al Al N N N Al Al Al N N N Al Al Al Rh Rh Rh Rh Rh Rh Rh Rh Rh Rh Rh Rh N N N Al Al Al N N N Al Al Al N N N Al Al Al N N N Al Al Al N N N Al Al Al N N N Al Al Al N N N Al Al Al N N N Al Al Al N N N Al Al Al Rh Rh Rh Rh Rh Rh Rh Rh Rh Rh Rh Rh Rh Rh Rh Rh Rh Rh Rh Rh Rh Rh Rh Rh Rh Rh Rh Rh Rh Rh Rh Rh Rh Rh Rh Rh Rh Rh Rh Rh Rh Rh Rh Rh Rh Rh Rh Rh Rh Rh Rh Rh Rh Rh Rh Rh Rh Rh Rh Rh Rh Rh Rh Rh Rh Rh Rh Rh Rh Rh S", "lowest_form_A": [[1.8, 0.0, 21.26], [4.48, 1.54, 21.26], [1.78, 3.1, 21.26], [-0.02, 3.1, 21.89], [2.7, 4.63, 21.89], [2.7, 1.57, 21.89], [-0.89, 4.66, 21.26], [1.8, 6.2, 21.26], [-0.9, 7.75, 21.26], [-2.71, 7.75, 21.89], [0.01, 9.29, 21.89], [0.01, 6.22, 21.89], [4.48, 4.66, 21.26], [7.17, 6.2, 21.26], [4.47, 7.75, 21.26], [2.67, 7.75, 21.89], [5.39, 9.29, 21.89], [5.39, 6.22, 21.89], [0.9, 3.1, 24.29], [2.24, 0.77, 24.29], [4.92, 0.77, 24.29], [3.58, 3.1, 24.24], [-1.79, 7.76, 24.29], [-0.45, 5.42, 24.29], [2.24, 5.43, 24.29], [0.9, 7.75, 24.24], [3.59, 7.76, 24.29], [4.93, 5.42, 24.29], [7.61, 5.43, 24.29], [6.27, 7.75, 24.24], [0.02, 3.1, 13.84], [-0.01, 0.01, 13.82], [2.67, 1.53, 13.89], [-0.9, 4.63, 14.36], [4.47, 1.55, 14.39], [1.8, 3.1, 14.39], [-0.9, 4.65, 16.28], [4.47, 1.55, 16.3], [1.8, 3.1, 16.3], [0.0, 3.1, 16.87], [2.69, 4.65, 16.87], [2.68, 1.54, 16.87], [-0.0, 3.1, 18.77], [2.69, 4.65, 18.77], [2.69, 1.55, 18.77], [-0.9, 4.65, 19.36], [4.48, 1.54, 19.36], [1.79, 3.1, 19.36], [-2.67, 7.74, 13.89], [-2.7, 4.67, 13.84], [-0.01, 6.18, 13.82], [-3.58, 9.29, 14.39], [1.79, 6.21, 14.38], [-0.89, 7.75, 14.38], [-3.58, 9.3, 16.3], [1.79, 6.21, 16.29], [-0.88, 7.75, 16.29], [-2.68, 7.75, 16.87], [-0.0, 9.31, 16.87], [-0.0, 6.2, 16.87], [-2.69, 7.75, 18.77], [0.0, 9.3, 18.77], [0.0, 6.2, 18.77], [-3.58, 9.31, 19.36], [1.79, 6.2, 19.36], [-0.9, 7.75, 19.36], [2.7, 7.75, 13.82], [2.68, 4.67, 13.89], [5.36, 6.18, 13.84], [1.79, 9.3, 14.38], [7.16, 6.22, 14.36], [4.5, 7.75, 14.36], [1.78, 9.29, 16.29], [7.16, 6.2, 16.28], [4.48, 7.75, 16.28], [2.69, 7.75, 16.87], [5.37, 9.3, 16.87], [5.38, 6.2, 16.87], [2.69, 7.75, 18.77], [5.38, 9.3, 18.77], [5.38, 6.2, 18.77], [1.79, 9.31, 19.36], [7.17, 6.2, 19.36], [4.48, 7.75, 19.36], [2.25, 2.31, 0.84], [0.89, 4.65, 0.86], [-1.81, 4.65, 0.84], [-0.44, 2.34, 0.84], [3.59, 1.55, 3.03], [2.24, 3.87, 3.03], [-0.45, 3.88, 3.03], [0.9, 1.55, 3.03], [-0.44, 0.78, 5.22], [3.58, 3.1, 5.22], [0.9, 3.1, 5.22], [2.24, 0.76, 5.24], [-1.8, 4.65, 7.42], [-0.45, 2.33, 7.42], [2.23, 2.32, 7.41], [0.88, 4.66, 7.42], [-0.5, 3.9, 9.62], [0.88, 1.55, 9.66], [3.63, 1.51, 9.58], [2.18, 3.85, 9.58], [0.5, 3.08, 11.81], [2.4, 1.14, 11.84], [-0.36, 0.63, 11.82], [-0.44, 6.96, 0.84], [-1.79, 9.3, 0.86], [-4.5, 9.3, 0.84], [-3.13, 7.0, 0.84], [0.9, 6.2, 3.03], [-0.45, 8.52, 3.03], [-3.14, 8.53, 3.03], [-1.79, 6.2, 3.03], [-3.14, 5.43, 5.22], [0.89, 7.75, 5.23], [-1.79, 7.76, 5.24], [-0.46, 5.43, 5.22], [-4.48, 9.31, 7.41], [-3.13, 6.97, 7.41], [-0.45, 6.98, 7.43], [-1.78, 9.32, 7.41], [-3.13, 8.59, 9.58], [-1.79, 6.19, 9.66], [0.94, 6.19, 9.63], [-0.48, 8.49, 9.63], [-2.2, 7.71, 11.84], [-0.37, 5.57, 11.82], [-2.93, 5.09, 11.81], [0.89, 7.75, 11.72], [4.94, 6.96, 0.84], [3.58, 9.3, 0.86], [0.87, 9.3, 0.84], [2.25, 7.0, 0.84], [6.28, 6.2, 3.03], [4.92, 8.52, 3.03], [2.24, 8.53, 3.03], [3.58, 6.2, 3.03], [2.23, 5.43, 5.24], [6.27, 7.75, 5.23], [3.58, 7.75, 5.22], [4.92, 5.42, 5.22], [0.89, 9.3, 7.43], [2.24, 6.98, 7.43], [4.93, 6.97, 7.42], [3.59, 9.28, 7.41], [2.22, 8.57, 9.63], [3.59, 6.21, 9.66], [6.32, 6.23, 9.62], [4.92, 8.47, 9.62], [3.41, 7.75, 11.82], [5.11, 5.77, 11.81], [2.48, 5.1, 11.84], [3.58, 3.1, 11.33]], "top_of_the_easiest_route_A": [[1.8, 0.0, 21.26], [4.48, 1.54, 21.26], [1.78, 3.1, 21.26], [-0.02, 3.1, 21.89], [2.7, 4.63, 21.89], [2.7, 1.57, 21.89], [-0.89, 4.66, 21.26], [1.8, 6.2, 21.26], [-0.9, 7.75, 21.26], [-2.71, 7.75, 21.89], [0.01, 9.29, 21.89], [0.01, 6.22, 21.89], [4.48, 4.66, 21.26], [7.17, 6.2, 21.26], [4.47, 7.75, 21.26], [2.67, 7.75, 21.89], [5.39, 9.29, 21.89], [5.39, 6.22, 21.89], [0.9, 3.1, 24.29], [2.24, 0.77, 24.29], [4.92, 0.77, 24.29], [3.58, 3.1, 24.24], [-1.79, 7.76, 24.29], [-0.45, 5.42, 24.29], [2.24, 5.43, 24.29], [0.9, 7.75, 24.24], [3.59, 7.76, 24.29], [4.93, 5.42, 24.29], [7.61, 5.43, 24.29], [6.27, 7.75, 24.24], [-0.18, 3.16, 13.9], [-0.1, 0.08, 13.93], [2.59, 1.67, 13.88], [-0.99, 4.76, 14.36], [4.37, 1.62, 14.43], [1.64, 3.2, 14.38], [-0.96, 4.73, 16.29], [4.4, 1.6, 16.33], [1.7, 3.16, 16.3], [-0.08, 3.16, 16.88], [2.6, 4.71, 16.88], [2.61, 1.61, 16.88], [-0.04, 3.13, 18.78], [2.64, 4.68, 18.78], [2.64, 1.58, 18.78], [-0.93, 4.68, 19.36], [4.44, 1.57, 19.36], [1.75, 3.13, 19.36], [-2.78, 7.82, 13.94], [-2.78, 4.75, 13.86], [-0.08, 6.32, 13.82], [-3.72, 9.35, 14.41], [1.71, 6.32, 14.36], [-0.98, 7.83, 14.44], [-3.67, 9.35, 16.32], [1.73, 6.28, 16.29], [-0.96, 7.81, 16.34], [-2.76, 7.8, 16.89], [-0.06, 9.35, 16.89], [-0.06, 6.26, 16.89], [-2.73, 7.78, 18.79], [-0.03, 9.33, 18.79], [-0.03, 6.23, 18.79], [-3.62, 9.33, 19.36], [1.76, 6.23, 19.36], [-0.93, 7.78, 19.36], [2.65, 7.86, 13.8], [2.55, 4.75, 13.87], [5.26, 6.23, 13.88], [1.73, 9.4, 14.39], [7.04, 6.26, 14.46], [4.42, 7.83, 14.38], [1.73, 9.36, 16.29], [7.09, 6.25, 16.35], [4.43, 7.81, 16.29], [2.64, 7.81, 16.88], [5.32, 9.36, 16.88], [5.3, 6.24, 16.9], [2.65, 7.79, 18.78], [5.34, 9.33, 18.78], [5.33, 6.23, 18.79], [1.76, 9.34, 19.36], [7.13, 6.23, 19.36], [4.44, 7.78, 19.36], [2.28, 2.28, 0.84], [0.92, 4.62, 0.85], [-1.78, 4.62, 0.84], [-0.41, 2.32, 0.84], [3.65, 1.5, 3.02], [2.29, 3.82, 3.02], [-0.4, 3.84, 3.02], [0.95, 1.5, 3.02], [-0.38, 0.71, 5.22], [3.66, 3.03, 5.22], [0.97, 3.03, 5.21], [2.31, 0.7, 5.21], [-1.7, 4.58, 7.41], [-0.36, 2.24, 7.39], [2.35, 2.24, 7.38], [1.0, 4.58, 7.37], [-0.33, 3.79, 9.53], [1.03, 1.43, 9.5], [3.78, 1.39, 9.59], [2.44, 3.74, 9.54], [1.67, 0.11, 11.59], [-0.72, 0.16, 11.97], [2.93, 2.24, 11.89], [-0.41, 6.94, 0.84], [-1.76, 9.28, 0.85], [-4.47, 9.28, 0.84], [-3.1, 6.97, 0.84], [0.96, 6.15, 3.02], [-0.4, 8.48, 3.02], [-3.08, 8.49, 3.02], [-1.74, 6.16, 3.02], [-3.06, 5.36, 5.21], [0.96, 7.69, 5.2], [-1.72, 7.69, 5.22], [-0.38, 5.36, 5.22], [-4.37, 9.24, 7.37], [-3.03, 6.9, 7.44], [-0.36, 6.88, 7.42], [-1.69, 9.22, 7.42], [-3.01, 8.49, 9.6], [-1.65, 6.11, 9.73], [1.05, 6.1, 9.59], [-0.28, 8.4, 9.61], [-2.56, 7.59, 11.91], [-2.94, 5.01, 11.83], [-0.05, 6.76, 11.79], [4.97, 6.94, 0.84], [3.61, 9.28, 0.85], [0.9, 9.28, 0.84], [2.28, 6.97, 0.84], [6.33, 6.16, 3.02], [4.98, 8.48, 3.02], [2.29, 8.48, 3.02], [3.64, 6.16, 3.01], [2.32, 5.36, 5.19], [6.34, 7.69, 5.21], [3.66, 7.68, 5.21], [5.01, 5.36, 5.2], [0.99, 9.2, 7.37], [2.33, 6.88, 7.37], [5.03, 6.89, 7.41], [3.7, 9.22, 7.39], [2.41, 8.41, 9.48], [3.71, 6.1, 9.6], [6.44, 6.09, 9.67], [5.08, 8.38, 9.63], [3.32, 7.63, 11.79], [5.01, 5.69, 11.84], [2.39, 5.17, 11.8], [7.08, 7.5, 11.93], [1.06, 3.38, 11.34]]}, "notes_on_the_results": {"doubts": ["For S in place of Rh, with one Rh vacancy, at the interface: in this narrow cell it can travel through its periodic image, by a closed row of displaced atoms or by leaving a part of itself behind, which is no lone defect's route. Such forms, and the hops whose proposed paths do so, were set aside. "]}, "run_times": ["search for forms and paths on the learned potential PET-MAD, 33 runs (107 to 156 atoms): 2 to 1,666 s each on 8 vCPUs (AMD EPYC, Intel Xeon).", "search for forms and paths on the learned potential PET-MAD, 3 runs (155 to 157 atoms): 2,380 to 9,220 s each on 16 vCPUs (AMD EPYC, Intel Xeon).", "force constants on the learned potential PET-MAD, from which DFT's optimiser starts, 12 runs (155 to 156 atoms): 52 to 212 s each on 8 vCPUs (AMD EPYC, Intel Xeon).", "r²SCAN relaxations of forms, paths and saddles in the DFT code, 23 runs (155 to 156 atoms): 11 to 151 s each on one H100.", "r²SCAN single point, with a search for lower electronic states, in the DFT code, 14 runs (107 to 156 atoms): 36 to 65 s each on one H100.", "PBEsol stresses of the perfect crystal, for its lattice, in the DFT code (1 atoms): 6 s on 16 vCPUs (AMD EPYC).", "PBEsol single point, with a search for lower electronic states, in the DFT code, 6 runs (107 to 156 atoms): 23 to 39 s each on one H100.", "RPBE stresses of the perfect crystal, for its lattice, in the DFT code (1 atoms): 5 s on 16 vCPUs (AMD EPYC).", "RPBE single point, with a search for lower electronic states, in the DFT code, 6 runs (107 to 156 atoms): 24 to 34 s each on one H100.", "r²SCAN single point, with a search for lower electronic states, in the DFT code (156 atoms): 51 s on one H200.", "PBEsol single point, with a search for lower electronic states, in the DFT code, 2 runs (108 to 156 atoms): 21 to 25 s each on one H200.", "RPBE single point, with a search for lower electronic states, in the DFT code, 2 runs (108 to 156 atoms): 22 to 27 s each on one H200.", "r²SCAN relaxations of forms, paths and saddles in the DFT code, 18 runs (107 to 109 atoms): 94 to 2,979 s each on 8 vCPUs (AMD EPYC, Intel Xeon).", "r²SCAN single point, with a search for lower electronic states, in the DFT code, 2 runs (108 to 109 atoms): 360 to 570 s each on 16 vCPUs (AMD EPYC, Intel Xeon).", "PBEsol single point, with a search for lower electronic states, in the DFT code, 2 runs (108 to 109 atoms): 244 to 391 s each on 16 vCPUs (Intel Xeon).", "RPBE single point, with a search for lower electronic states, in the DFT code, 2 runs (108 to 109 atoms): 370 to 612 s each on 16 vCPUs (AMD EPYC, Intel Xeon)."]}